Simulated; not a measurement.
{"material": "amorphous Ta₀.₇Zr₀.₃O₂.₃₅ on Si", "family": "amorphous insulators on silicon, germanium and other cubic channels", "design": {"channel": "Si", "host": "Ta", "guest": "Zr", "share": 0.3, "nitrogen": 0}, "what": "one periodic stack of amorphous Ta₀.₇Zr₀.₃O₂.₃₅ and Si(001), with two interfaces", "formula": "Ta24Zr10O96Si88", "method": "A stack is periodic, with two abrupt interfaces on Si(001), and has no native oxide, interlayer, hydrogen or fixed charge. The insulator has just enough extra anions to take the electrons of the faces' cut bonds. The insulator was melted and quenched between the faces by the learned potential PET-MAD, with every mass set to 25 u, under restraints that keep the channel whole, its back bonds free of anions, the anions apart and the film unpolarised. Then r²SCAN relaxed it for up to about eight steps at one k-point, with the channel's inner planes held, and lined up the two sides by the potentials at their atoms. The insulator's edges are medians over 6 cells of the glass alone, which PET-MAD quenched and r²SCAN relaxed. They are from PBE0 with 1/ε∞ of exact exchange, in one snapshot of PET-MAD's zero-point and 300 K vibrations. The channel's edges are HSE06's at r²SCAN's lattice, with the valence edge raised as spin–orbit coupling raises r²SCAN's. The code is our DFT code, but for the channel's lattice and spin–orbit shift and the glass's ε∞, which are VASP's.", "check_against_measurements": {"summary": "This method failed its check, against internal photoemission from one group on 12 channels and photoemission from seven groups on silicon. Between channels, a change in the insulator's conduction edge over the channel's valence edge was 0.68 eV off (root mean square), where 0.5 was allowed and predicting no change gives 0.70. A change of insulator was 0.69 eV off for electrons, against 0.64, and 0.87 for holes, against 0.92. Without silica, both were about twice as far off as predicting no change. Against internal photoemission, the conduction edges of insulators other than silica lay 0.5 eV too low on silicon, on average, and 0.5 eV too high on germanium. Barriers for holes were 0.7 eV too high on average, and Al₂O₃'s and HfO₂'s on silicon 0.9 to 2.3 eV too high. Nine of the alloy channels weren't compared, SiGe among them. The channel's gap, which the barrier for electrons subtracts, is unchecked, as are the density, the permittivity and the bonds.", "properties": {}}, "caveats": ["The potential feels no long-range field, and it sets where the ions near the interface end up, and so the interface's dipole. Melting eight pairs again in r²SCAN moved their mean barriers by up to 0.7 eV, and the standard errors leave that out.", "A stack has a gap if r²SCAN gives it over 0.3 eV at its one k-point. The others are averaged in, and the mean is unsound if they are the majority.", "By our own rule, a cell is partly crystallised if its cations' strongest Bragg peak is over half a perfect crystal's. Glassy ones have 0.15 to 0.4 of it, and some lie between.", "The hybrid's gaps of these glasses can miss those of real films by about 2 eV either way. Silica's is 9.9 eV against a measured 8.9 (Afanas'ev and Stesmans, 2000)."], "against_photoemission": "This very pair wasn't compared. In the check's Ta₂O₅ on Si, the barrier for holes is 0.53 eV above one group's measured value. This design may miss by another amount.", "this_stack": {"electron_barrier_ev": 0.777, "hole_barrier_ev": 3.654, "r2scan_gap_at_one_k_point_ev": 0.84}, "mean_of_all_stacks": {"electron_barrier_ev": 0.615, "hole_barrier_ev": 3.812, "percent_with_a_gap": 100.0}, "partly_crystallised": false, "strongest_bragg_peak_of_the_cations": 0.17, "mean_atom_of_the_channel_faces": {"bonds_to_insulator_anions": 2.0, "bonds_to_insulator_cations": 0.0, "bonds_along_the_face": 0.0, "share_with_under_four_bonds": 0.0}, "largest_force_left_ev_angstrom": 0.287, "quench_ps": 13.8, "structure_from_learned_potential": {"lattice_angstrom": [[10.88, 0.0, 0.0], [0.0, 10.88, 0.0], [0.0, 0.0, 31.514]], "sites_fractional": [["Si", 0.0084, 0.0211, 0.4317], ["Si", 0.2117, 0.2295, 0.434], ["Si", 0.0121, 0.5155, 0.4298], ["Si", 0.2324, 0.7084, 0.44], ["Si", 0.5052, 0.0244, 0.4289], ["Si", 0.7106, 0.2385, 0.4343], ["Si", 0.5274, 0.5144, 0.4305], ["Si", 0.7223, 0.7343, 0.4414], ["Si", 0.1182, 0.3729, 0.3878], ["Si", 0.3636, 0.1327, 0.3887], ["Si", 0.1279, 0.8693, 0.3953], ["Si", 0.3738, 0.6191, 0.3911], ["Si", 0.6268, 0.3781, 0.3851], ["Si", 0.8671, 0.1328, 0.3911], ["Si", 0.6203, 0.8733, 0.3924], ["Si", 0.8681, 0.6337, 0.3927], ["Si", 0.994, 0.2489, 0.3453], ["Si", 0.2466, 0.9958, 0.3474], ["Si", 0.9998, 0.7526, 0.3482], ["Si", 0.2502, 0.4967, 0.3461], ["Si", 0.4957, 0.2514, 0.345], ["Si", 0.7483, 0.9979, 0.3476], ["Si", 0.4972, 0.7485, 0.3473], ["Si", 0.7552, 0.5043, 0.3455], ["Si", 0.125, 0.125, 0.3021], ["Si", 0.375, 0.375, 0.3021], ["Si", 0.125, 0.625, 0.3021], ["Si", 0.375, 0.875, 0.3021], ["Si", 0.625, 0.125, 0.3021], ["Si", 0.875, 0.375, 0.3021], ["Si", 0.625, 0.625, 0.3021], ["Si", 0.875, 0.875, 0.3021], ["Si", 0.0, 0.0, 0.2589], ["Si", 0.25, 0.25, 0.2589], ["Si", 0.0, 0.5, 0.2589], ["Si", 0.25, 0.75, 0.2589], ["Si", 0.5, 0.0, 0.2589], ["Si", 0.75, 0.25, 0.2589], ["Si", 0.5, 0.5, 0.2589], ["Si", 0.75, 0.75, 0.2589], ["Si", 0.125, 0.375, 0.2158], ["Si", 0.375, 0.125, 0.2158], ["Si", 0.125, 0.875, 0.2158], ["Si", 0.375, 0.625, 0.2158], ["Si", 0.625, 0.375, 0.2158], ["Si", 0.875, 0.125, 0.2158], ["Si", 0.625, 0.875, 0.2158], ["Si", 0.875, 0.625, 0.2158], ["Si", 0.0, 0.25, 0.1726], ["Si", 0.25, 0.0, 0.1726], ["Si", 0.0, 0.75, 0.1726], ["Si", 0.25, 0.5, 0.1726], ["Si", 0.5, 0.25, 0.1726], ["Si", 0.75, 0.0, 0.1726], ["Si", 0.5, 0.75, 0.1726], ["Si", 0.75, 0.5, 0.1726], ["Si", 0.125, 0.125, 0.1295], ["Si", 0.375, 0.375, 0.1295], ["Si", 0.125, 0.625, 0.1295], ["Si", 0.375, 0.875, 0.1295], ["Si", 0.625, 0.125, 0.1295], ["Si", 0.875, 0.375, 0.1295], ["Si", 0.625, 0.625, 0.1295], ["Si", 0.875, 0.875, 0.1295], ["Si", 0.0027, 0.9972, 0.0883], ["Si", 0.2541, 0.2476, 0.0846], ["Si", 0.0034, 0.4989, 0.0863], ["Si", 0.2538, 0.7471, 0.0846], ["Si", 0.4979, 0.0034, 0.0832], ["Si", 0.7469, 0.2529, 0.085], ["Si", 0.5051, 0.4953, 0.0844], ["Si", 0.7444, 0.7559, 0.088], ["Si", 0.1232, 0.369, 0.0423], ["Si", 0.3843, 0.135, 0.0361], ["Si", 0.1305, 0.8809, 0.0436], ["Si", 0.3786, 0.6183, 0.041], ["Si", 0.6348, 0.3784, 0.0362], ["Si", 0.8725, 0.118, 0.0476], ["Si", 0.6211, 0.8726, 0.0412], ["Si", 0.8813, 0.6391, 0.0489], ["Si", 0.0093, 0.2179, 0.0034], ["Si", 0.2284, 0.0258, 0.9994], ["Si", 0.9757, 0.7854, 0.004], ["Si", 0.2633, 0.4771, 0.999], ["Si", 0.4868, 0.2864, 0.9871], ["Si", 0.7665, 0.9852, 0.0017], ["Si", 0.53, 0.7163, 0.9982], ["Si", 0.761, 0.5328, 0.0014], ["O", 0.4868, 0.0603, 0.599], ["Ta", 0.8323, 0.3423, 0.7904], ["Zr", 0.4711, 0.0344, 0.5341], ["O", 0.0162, 0.8117, 0.7166], ["O", 0.9958, 0.3498, 0.7564], ["O", 0.0506, 0.2389, 0.6701], ["O", 0.9227, 0.0601, 0.7131], ["O", 0.4079, 0.3829, 0.865], ["O", 0.9271, 0.972, 0.4729], ["O", 0.7125, 0.0495, 0.9595], ["O", 0.8256, 0.2949, 0.6481], ["O", 0.9888, 0.6071, 0.8794], ["O", 0.5824, 0.5379, 0.9055], ["O", 0.5225, 0.5187, 0.7511], ["O", 0.5365, 0.6592, 0.8264], ["O", 0.6908, 0.5001, 0.5427], ["O", 0.2331, 0.8115, 0.7692], ["O", 0.9534, 0.4487, 0.4725], ["Ta", 0.3261, 0.9628, 0.8976], ["O", 0.4931, 0.4294, 0.4703], ["Ta", 0.0173, 0.5566, 0.9357], ["O", 0.4125, 0.0031, 0.69], ["O", 0.8735, 0.0934, 0.5503], ["O", 0.8099, 0.911, 0.7822], ["Zr", 0.9456, 0.4031, 0.69], ["O", 0.2252, 0.3327, 0.7159], ["Ta", 0.4447, 0.1286, 0.6492], ["Zr", 0.3656, 0.722, 0.5454], ["Ta", 0.94, 0.6443, 0.8231], ["O", 0.9185, 0.6083, 0.5473], ["O", 0.6223, 0.6227, 0.448], ["O", 0.1508, 0.4677, 0.5334], ["O", 0.4053, 0.2949, 0.6454], ["Ta", 0.9818, 0.4624, 0.5317], ["Ta", 0.1637, 0.4155, 0.7613], ["O", 0.4411, 0.7747, 0.7262], ["O", 0.9269, 0.2493, 0.9617], ["Ta", 0.7614, 0.1557, 0.6892], ["O", 0.0337, 0.0173, 0.802], ["O", 0.8419, 0.5256, 0.7863], ["O", 0.5589, 0.6208, 0.668], ["Ta", 0.9559, 0.9335, 0.7542], ["O", 0.0172, 0.7178, 0.9603], ["O", 0.8201, 0.0184, 0.8727], ["O", 0.925, 0.824, 0.8587], ["Ta", 0.9289, 0.2695, 0.9009], ["O", 0.6645, 0.8196, 0.8917], ["O", 0.2691, 0.5614, 0.7533], ["Zr", 0.7236, 0.6727, 0.553], ["O", 0.2466, 0.1215, 0.6481], ["O", 0.2456, 0.2953, 0.4784], ["O", 0.8639, 0.512, 0.9616], ["O", 0.1161, 0.6137, 0.4465], ["Ta", 0.2953, 0.347, 0.5349], ["O", 0.246, 0.6714, 0.5946], ["Ta", 0.7172, 0.6691, 0.681], ["O", 0.8018, 0.0723, 0.6342], ["O", 0.7664, 0.6969, 0.8253], ["Zr", 0.6446, 0.0924, 0.903], ["O", 0.5455, 0.1931, 0.8534], ["Zr", 0.5209, 0.7066, 0.892], ["O", 0.4636, 0.2319, 0.7811], ["Ta", 0.5896, 0.1085, 0.7884], ["O", 0.4112, 0.4651, 0.5474], ["O", 0.0055, 0.77, 0.7889], ["O", 0.715, 0.2955, 0.4816], ["Zr", 0.5849, 0.3664, 0.5226], ["O", 0.6981, 0.683, 0.7408], ["O", 0.618, 0.982, 0.831], ["Ta", 0.818, 0.9572, 0.5201], ["O", 0.9226, 0.3332, 0.5662], ["O", 0.7511, 0.2674, 0.8978], ["O", 0.1505, 0.9206, 0.8799], ["O", 0.7575, 0.7026, 0.6166], ["Ta", 0.7506, 0.8715, 0.8432], ["O", 0.7397, 0.1984, 0.8008], ["Ta", 0.1009, 0.072, 0.6745], ["O", 0.5463, 0.716, 0.5505], ["O", 0.5434, 0.2586, 0.9396], ["O", 0.6538, 0.9953, 0.5229], ["O", 0.6677, 0.0786, 0.7361], ["O", 0.0397, 0.3955, 0.9104], ["O", 0.8746, 0.8867, 0.988], ["O", 0.7994, 0.2983, 0.7265], ["O", 0.3591, 0.8986, 0.5505], ["Ta", 0.1263, 0.6914, 0.7466], ["O", 0.1205, 0.1259, 0.9879], ["Ta", 0.3699, 0.2475, 0.8326], ["O", 0.0234, 0.9624, 0.6366], ["O", 0.3058, 0.1087, 0.8613], ["Ta", 0.64, 0.5815, 0.7888], ["O", 0.0264, 0.1333, 0.8902], ["O", 0.2238, 0.7171, 0.6903], ["O", 0.4848, 0.013, 0.9129], ["Ta", 0.8946, 0.8383, 0.6285], ["O", 0.6717, 0.4233, 0.8209], ["O", 0.4386, 0.996, 0.7776], ["O", 0.6656, 0.2507, 0.5717], ["O", 0.4333, 0.2237, 0.5293], ["O", 0.8546, 0.853, 0.5668], ["Ta", 0.1636, 0.6201, 0.6428], ["Ta", 0.0081, 0.982, 0.8595], ["O", 0.1775, 0.5329, 0.9605], ["O", 0.3712, 0.3841, 0.9809], ["Ta", 0.8144, 0.2125, 0.5926], ["Zr", 0.2253, 0.3308, 0.6476], ["O", 0.6158, 0.1227, 0.4388], ["O", 0.2963, 0.7189, 0.4861], ["O", 0.3716, 0.8126, 0.8761], ["O", 0.1128, 0.121, 0.4471], ["O", 0.2697, 0.9645, 0.9546], ["O", 0.7977, 0.8362, 0.6779], ["O", 0.4397, 0.9874, 0.4727], ["O", 0.6495, 0.6263, 0.9883], ["O", 0.0616, 0.5433, 0.714], ["O", 0.0078, 0.7146, 0.6338], ["O", 0.4729, 0.7485, 0.9527], ["Zr", 0.4095, 0.6013, 0.7078], ["Zr", 0.5905, 0.3747, 0.8823], ["O", 0.2999, 0.5116, 0.6607], ["O", 0.8193, 0.5343, 0.6816], ["O", 0.1772, 0.0043, 0.7223], ["O", 0.0775, 0.4624, 0.6369], ["O", 0.7614, 0.7789, 0.4905], ["O", 0.2273, 0.3195, 0.8065], ["O", 0.0805, 0.5631, 0.7965], ["Ta", 0.3487, 0.9146, 0.7377], ["O", 0.6032, 0.1784, 0.6686], ["O", 0.9241, 0.3228, 0.8394], ["O", 0.2241, 0.2861, 0.5834]]}, "structure_after_r2scan": {"lattice_angstrom": [[10.88, 0.0, 0.0], [0.0, 10.88, 0.0], [0.0, 0.0, 31.514]], "sites_fractional": [["Si", 0.0133, 0.0207, 0.4307], ["Si", 0.2139, 0.23, 0.4334], ["Si", 0.0133, 0.5187, 0.4293], ["Si", 0.2347, 0.7091, 0.4383], ["Si", 0.5065, 0.0287, 0.428], ["Si", 0.7194, 0.234, 0.4306], ["Si", 0.5306, 0.5114, 0.43], ["Si", 0.7242, 0.7306, 0.4405], ["Si", 0.1186, 0.3735, 0.3883], ["Si", 0.3643, 0.1343, 0.388], ["Si", 0.1311, 0.8692, 0.3951], ["Si", 0.3752, 0.6166, 0.3914], ["Si", 0.6301, 0.3771, 0.3845], ["Si", 0.8717, 0.1285, 0.3895], ["Si", 0.6209, 0.8737, 0.3934], ["Si", 0.8696, 0.6346, 0.392], ["Si", 0.9958, 0.2495, 0.3448], ["Si", 0.2475, 0.9966, 0.3468], ["Si", 0.0015, 0.7535, 0.3477], ["Si", 0.2503, 0.4966, 0.3459], ["Si", 0.4969, 0.2522, 0.3445], ["Si", 0.7478, 0.9966, 0.3471], ["Si", 0.4982, 0.7481, 0.3475], ["Si", 0.7561, 0.5051, 0.3448], ["Si", 0.125, 0.125, 0.3021], ["Si", 0.375, 0.375, 0.3021], ["Si", 0.125, 0.625, 0.3021], ["Si", 0.375, 0.875, 0.3021], ["Si", 0.625, 0.125, 0.3021], ["Si", 0.875, 0.375, 0.3021], ["Si", 0.625, 0.625, 0.3021], ["Si", 0.875, 0.875, 0.3021], ["Si", 0.0, 0.0, 0.2589], ["Si", 0.25, 0.25, 0.2589], ["Si", 0.0, 0.5, 0.2589], ["Si", 0.25, 0.75, 0.2589], ["Si", 0.5, 0.0, 0.2589], ["Si", 0.75, 0.25, 0.2589], ["Si", 0.5, 0.5, 0.2589], ["Si", 0.75, 0.75, 0.2589], ["Si", 0.125, 0.375, 0.2158], ["Si", 0.375, 0.125, 0.2158], ["Si", 0.125, 0.875, 0.2158], ["Si", 0.375, 0.625, 0.2158], ["Si", 0.625, 0.375, 0.2158], ["Si", 0.875, 0.125, 0.2158], ["Si", 0.625, 0.875, 0.2158], ["Si", 0.875, 0.625, 0.2158], ["Si", 0.0, 0.25, 0.1726], ["Si", 0.25, 0.0, 0.1726], ["Si", 0.0, 0.75, 0.1726], ["Si", 0.25, 0.5, 0.1726], ["Si", 0.5, 0.25, 0.1726], ["Si", 0.75, 0.0, 0.1726], ["Si", 0.5, 0.75, 0.1726], ["Si", 0.75, 0.5, 0.1726], ["Si", 0.125, 0.125, 0.1295], ["Si", 0.375, 0.375, 0.1295], ["Si", 0.125, 0.625, 0.1295], ["Si", 0.375, 0.875, 0.1295], ["Si", 0.625, 0.125, 0.1295], ["Si", 0.875, 0.375, 0.1295], ["Si", 0.625, 0.625, 0.1295], ["Si", 0.875, 0.875, 0.1295], ["Si", 0.0029, 0.9962, 0.0875], ["Si", 0.253, 0.2471, 0.0839], ["Si", 0.0041, 0.4971, 0.0861], ["Si", 0.2545, 0.7463, 0.0847], ["Si", 0.4986, 0.0025, 0.0831], ["Si", 0.7478, 0.2516, 0.085], ["Si", 0.5044, 0.4959, 0.0844], ["Si", 0.7451, 0.7548, 0.0877], ["Si", 0.12, 0.3672, 0.0404], ["Si", 0.3844, 0.1328, 0.0354], ["Si", 0.1309, 0.8764, 0.0425], ["Si", 0.3762, 0.6168, 0.0402], ["Si", 0.6345, 0.3779, 0.0366], ["Si", 0.8713, 0.1167, 0.0462], ["Si", 0.6203, 0.8706, 0.0405], ["Si", 0.8826, 0.6368, 0.0487], ["Si", 0.0111, 0.2102, 0.0014], ["Si", 0.2308, 0.0202, 0.9989], ["Si", 0.9754, 0.7812, 0.0031], ["Si", 0.2604, 0.476, 0.998], ["Si", 0.4853, 0.2888, 0.9889], ["Si", 0.767, 0.9805, 0.0011], ["Si", 0.5307, 0.712, 0.9981], ["Si", 0.7607, 0.531, 0.002], ["O", 0.4758, 0.0706, 0.5972], ["Ta", 0.8336, 0.3395, 0.7896], ["Zr", 0.4768, 0.0297, 0.5332], ["O", 0.0581, 0.8607, 0.7127], ["O", 0.0017, 0.3549, 0.7564], ["O", 0.0649, 0.2257, 0.6752], ["O", 0.9215, 0.0592, 0.711], ["O", 0.4158, 0.3765, 0.8645], ["O", 0.9295, 0.968, 0.471], ["O", 0.713, 0.0394, 0.9576], ["O", 0.8414, 0.2782, 0.6468], ["O", 0.9778, 0.595, 0.8771], ["O", 0.5949, 0.5321, 0.9026], ["O", 0.5198, 0.5076, 0.7496], ["O", 0.5315, 0.6513, 0.8248], ["O", 0.702, 0.4945, 0.5422], ["O", 0.2391, 0.8094, 0.7681], ["O", 0.9497, 0.4553, 0.4718], ["Ta", 0.3273, 0.9601, 0.8961], ["O", 0.5037, 0.4257, 0.4711], ["Ta", 0.0127, 0.5523, 0.9343], ["O", 0.437, 0.9902, 0.6896], ["O", 0.8839, 0.08, 0.5489], ["O", 0.7761, 0.8921, 0.7817], ["Zr", 0.9542, 0.3972, 0.6897], ["O", 0.2271, 0.3465, 0.7155], ["Ta", 0.4468, 0.1227, 0.6506], ["Zr", 0.3727, 0.7051, 0.543], ["Ta", 0.9398, 0.6344, 0.8189], ["O", 0.9227, 0.6025, 0.5517], ["O", 0.623, 0.6212, 0.448], ["O", 0.1446, 0.4562, 0.5326], ["O", 0.4072, 0.2889, 0.6562], ["Ta", 0.9777, 0.457, 0.5311], ["Ta", 0.1685, 0.4236, 0.762], ["O", 0.4396, 0.76, 0.7214], ["O", 0.9339, 0.2245, 0.9569], ["Ta", 0.7681, 0.1518, 0.6873], ["O", 0.0085, 0.9919, 0.7907], ["O", 0.8425, 0.5225, 0.7827], ["O", 0.5685, 0.6058, 0.6671], ["Ta", 0.9128, 0.9095, 0.744], ["O", 0.0117, 0.7133, 0.9583], ["O", 0.8402, 0.9914, 0.8739], ["O", 0.9397, 0.8084, 0.8458], ["Ta", 0.9342, 0.2606, 0.8975], ["O", 0.6631, 0.8152, 0.8911], ["O", 0.2698, 0.5697, 0.7494], ["Zr", 0.7312, 0.6689, 0.5549], ["O", 0.2515, 0.1112, 0.6488], ["O", 0.2548, 0.2955, 0.4775], ["O", 0.8619, 0.5042, 0.9616], ["O", 0.1177, 0.6155, 0.4466], ["Ta", 0.3068, 0.3556, 0.5327], ["O", 0.24, 0.6688, 0.5911], ["Ta", 0.7232, 0.6598, 0.681], ["O", 0.8089, 0.0496, 0.6332], ["O", 0.7626, 0.6809, 0.8274], ["Zr", 0.6518, 0.0742, 0.9001], ["O", 0.5529, 0.1891, 0.8519], ["Zr", 0.5224, 0.6989, 0.8916], ["O", 0.4743, 0.2162, 0.7793], ["Ta", 0.6026, 0.0991, 0.7893], ["O", 0.3946, 0.4961, 0.5433], ["O", 0.967, 0.7435, 0.7682], ["O", 0.7352, 0.2909, 0.4786], ["Zr", 0.6077, 0.3548, 0.5184], ["O", 0.6968, 0.6738, 0.7405], ["O", 0.6339, 0.9853, 0.8372], ["Ta", 0.8226, 0.9448, 0.5181], ["O", 0.9273, 0.3209, 0.5648], ["O", 0.7559, 0.2496, 0.8948], ["O", 0.1556, 0.9204, 0.8716], ["O", 0.7555, 0.7221, 0.6214], ["Ta", 0.7579, 0.8553, 0.8425], ["O", 0.7554, 0.1875, 0.8007], ["Ta", 0.1129, 0.0563, 0.6813], ["O", 0.5565, 0.7056, 0.551], ["O", 0.5464, 0.2647, 0.9414], ["O", 0.6598, 0.9893, 0.5221], ["O", 0.6769, 0.0773, 0.735], ["O", 0.0388, 0.388, 0.9111], ["O", 0.8755, 0.8834, 0.9874], ["O", 0.8062, 0.2941, 0.7252], ["O", 0.3805, 0.8865, 0.5492], ["Ta", 0.1313, 0.7022, 0.7402], ["O", 0.1247, 0.1211, 0.9868], ["Ta", 0.3795, 0.2431, 0.8307], ["O", 0.0359, 0.9634, 0.6364], ["O", 0.313, 0.1051, 0.8577], ["Ta", 0.6351, 0.572, 0.788], ["O", 0.0321, 0.1369, 0.8743], ["O", 0.2222, 0.7153, 0.6846], ["O", 0.4835, 0.0165, 0.9115], ["Ta", 0.8993, 0.8519, 0.6296], ["O", 0.6744, 0.4137, 0.8172], ["O", 0.4694, 0.9725, 0.7787], ["O", 0.6794, 0.2376, 0.5694], ["O", 0.4493, 0.2382, 0.5295], ["O", 0.8594, 0.8474, 0.5672], ["Ta", 0.1604, 0.6146, 0.6388], ["Ta", 0.0124, 0.9766, 0.8498], ["O", 0.175, 0.5312, 0.9588], ["O", 0.3693, 0.3842, 0.9796], ["Ta", 0.8267, 0.197, 0.5903], ["Zr", 0.2282, 0.319, 0.6476], ["O", 0.6174, 0.1259, 0.4392], ["O", 0.3016, 0.7209, 0.4844], ["O", 0.3762, 0.8109, 0.8754], ["O", 0.1141, 0.1225, 0.4476], ["O", 0.2675, 0.9607, 0.9524], ["O", 0.8259, 0.8313, 0.6879], ["O", 0.439, 0.9965, 0.4723], ["O", 0.6517, 0.625, 0.987], ["O", 0.0591, 0.55, 0.7118], ["O", 0.0077, 0.7212, 0.6332], ["O", 0.4739, 0.7402, 0.9517], ["Zr", 0.4121, 0.5867, 0.7038], ["Zr", 0.592, 0.362, 0.8864], ["O", 0.2995, 0.508, 0.6558], ["O", 0.821, 0.5233, 0.6787], ["O", 0.225, 0.0223, 0.7252], ["O", 0.0761, 0.4526, 0.6367], ["O", 0.7674, 0.7704, 0.4907], ["O", 0.2415, 0.3242, 0.8041], ["O", 0.0911, 0.5739, 0.7959], ["Ta", 0.3667, 0.9084, 0.7381], ["O", 0.6131, 0.17, 0.6641], ["O", 0.9251, 0.3376, 0.8388], ["O", 0.2476, 0.2939, 0.5836]]}, "definitions": "The barrier for holes is the channel's valence edge less the insulator's, and that for electrons is the insulator's conduction edge less the channel's. By our own rule, the glass's valence edge passes over one filled level for every 20 anions, which in oxides usually puts it 0.2 to 0.7 eV under the highest, and with nitrogen can put it further. Its conduction edge passes over up to as many empty levels that are spread over fewer than ten atoms.", "run_times": ["r²SCAN and HSE06 on the channel's crystal in our DFT code (8 atoms): 26 s on 16 vCPUs (Intel Xeon).", "melt, quench and vibrations of the glass with PET-MAD, 6 runs (97 atoms): 1,960 to 2,048 s each on 4 vCPUs (AMD EPYC).", "r²SCAN relaxation of the glass in our DFT code, 6 runs (97 atoms): 258 to 1,275 s each on 16 vCPUs (AMD EPYC, Intel Xeon).", "levels of the glass in our DFT code, once with HSE06 and twice with dielectric-dependent PBE0, 6 runs (97 atoms): 197 to 772 s each on 16 vCPUs (AMD EPYC, Intel Xeon).", "melt and quench of the insulator on the channel with PET-MAD, 10 runs (218 atoms): 701 to 1,344 s each on 16 vCPUs (AMD EPYC, Intel Xeon).", "r²SCAN relaxation of the stack in our DFT code, 10 runs (218 atoms): 162 to 527 s each on 16 vCPUs (AMD EPYC, Intel Xeon)."]}